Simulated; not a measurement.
{"formula": "NaBH4", "space_group": "P4_2/nmc", "property": "relaxed structure and ground state", "method": {"name": "vdW-DF-cx", "program": "VASP 6.6.1", "in_general": "The crystal is relaxed with density functional theory in VASP, a plane-wave PAW code, using vdW-DF-cx, a nonlocal van der Waals functional, with spin. DFT starts from a learned potential's guess (PET-MAD or PET-OMat) where that lies near the starting structure, and from the starting structure too where the guess goes far. A few collinear magnetic orders are tried wherever a moment survives, and the relaxation keeps the starting symmetry unless such an order lowers it. All this is at 0 K, for perfectly ordered crystals, without zero-point energy, spin–orbit coupling or a Hubbard U. VASP gives the energies, forces and stresses, and our own optimiser moves the atoms and the cell, with the stress corrected for the finite cutoff.", "caveats": ["At room temperature it is cubic, with its BH₄ ions oriented at random. This is the ordered tetragonal form that it takes when cold."]}, "structure": {"origin_choice": 2, "cell": {"a": 4.323, "c": 5.87}, "sites": [["Na", "2a", 0.75, 0.25, 0.75], ["B", "2b", 0.75, 0.25, 0.25], ["H", "8g", 0.25, 0.5165, 0.6296]], "relaxed_in": "vdW-DF-cx", "starting_structure": "a calculated one from the Materials Project", "before_relaxation": {"space_group": "P4_2/nmc", "origin_choice": 2, "cell": {"a": 4.276, "c": 5.799}, "sites": [["Na", "2a", 0.75, 0.25, 0.75], ["B", "2b", 0.75, 0.25, 0.25], ["H", "8g", 0.25, 0.5168, 0.6293]]}}, "values": {"volume_Å3_per_atom": 9.14, "density_g_per_cm3": 1.15, "formation_energy_eV_per_atom": -0.328, "band_gap_eV": 6.29, "least_direct_gap_eV": 6.34, "magnetic_order": "none"}, "notes_on_the_results": {"notes": ["Relaxed NaBH₄: space group P4_2/nmc, 12 atoms in the primitive cell, 9.14 Å³ per atom, 1.15 g/cm³", "Neighbours: Na has 12 H (4 at 2.45 and 8 at 2.55 Å). B has 4 H at 1.23 Å. H has 1 B at 1.23 Å and 3 Na (1 at 2.45 and 2 at 2.55 Å).", "Formation energy: −0.328 eV per atom, from bcc Na (space group Im-3m), α-rhombohedral B (space group R-3m) and H₂ molecules.", "Magnetism: no moments survive from a start with parallel spins.", "Band gap (vdW-DF-cx): 6.29 eV, indirect, from Γ to a point near k = (0, 0, 0.22). At their nearest, the two edges' k-points lie 0.23 Å⁻¹ apart. The least direct gap is 6.34 eV, at a point near k = (0, 0, 0.18). Here k is in the reciprocal axes of the conventional cell."]}, "run_times": {"this_calculation": ["VASP, vdW-DF-cx single point (12 atoms, 54 k-points, spin-polarised, light settings): 25 s on 16 vCPUs (Intel Xeon).", "The learned potential PET-OMat, finite-difference Hessian to precondition DFT's relaxation, 2 runs (12 atoms): 10 to 13 s each on 4 vCPUs (AMD EPYC).", "VASP, vdW-DF-cx relaxation, 2 runs (12 atoms, 3 steps): 47 s (245 k-points) and 48 s (54 k-points) on 16 vCPUs.", "VASP, vdW-DF-cx single point with band energies (12 atoms, 96 k-points, bands at 95 k-points): 34 s on 16 vCPUs (AMD EPYC).", "Together these used 43 vCPU-minutes."]}}